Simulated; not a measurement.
{"formula": "C14H14CuN8O12", "space_group": "P-1", "property": "relaxed structure and formation energy", "method": {"name": "r²SCAN+rVV10", "program": "dft", "known_error": "On molecular and organic crystals with hydrogen in our tests, none with a Hubbard U, it put 14 formation energies 0.1 eV per atom below their measured enthalpies, and made volumes 5% too small, on average. Its competing phases and elements may have used any of our builds. Put on one zero, their energies agreed within 0.13 meV per atom in nine of ten, but about one magnetic run in fifty ended in another state."}, "notes": ["The hull is built from a list of measured and predicted phases of these elements, in the same method. Most of those were relaxed by a learned potential and then loosely by DFT, which in a few left the potential's cell as it was.", "In our tests the cohesive energies of 22 transition metals missed by 0.4 eV per atom on average, and a compound carries its elements' errors in proportion.", "The formation energy leaves out zero-point energy, which matters with so much hydrogen, and in our tests those of compounds rich in N–H bonds lay 0.06 to 0.19 eV per atom below their measured enthalpies.", "The cohesive energy is relative to free atoms, and not to free molecules.", "An organic compound can lie far above the hull and still keep, since its bonds change only over high barriers.", "The groups are judged by their atoms' distances, and leave out bonds to metals.", "A label such as C1 counts that element's sites, in the structure's order.", "The formation energy is relative to fcc Cu, graphite, O₂ molecules, N₂ molecules and H₂ molecules.", "Our list of phases has no other structure of this formula, so none was compared.", "r²SCAN binds monovalent Cu in oxides too weakly against divalent Cu and the metal, by about 0.1 eV for each Cu atom in our test against measurement. So it makes Cu₂O unstable against CuO and Cu, though the real one is stable.", "Without a U, the gap in r²SCAN+rVV10 of a compound with moments on an open d shell can be several times too narrow.", "r²SCAN+rVV10 can choose the wrong magnetic order, or give one to a crystal that really has none."], "caution": "Some of these results are doubtful; see the notes after them.", "structure": {"cell": {"a": 6.998, "b": 7.925, "c": 8.911, "alpha": 71.21, "beta": 80.53, "gamma": 86.91}, "sites": [["Cu", "1a", 0, 0, 0], ["C", "2i", 0.1667, 0.7489, 0.8427], ["C", "2i", 0.1646, 0.18, 0.5606], ["C", "2i", 0.1758, 0.0036, 0.655], ["C", "2i", 0.2332, 0.2159, 0.3975], ["C", "2i", 0.2539, 0.8736, 0.5841], ["C", "2i", 0.3119, 0.0876, 0.327], ["C", "2i", 0.324, 0.9126, 0.4216], ["O", "2i", 0.1424, 0.5099, 0.352], ["O", "2i", 0.1601, 0.3001, 0.8782], ["O", "2i", 0.1832, 0.8511, 0.1366], ["O", "2i", 0.276, 0.4307, 0.1481], ["O", "2i", 0.4232, 0.1483, 0.9219], ["O", "2i", 0.4329, 0.3978, 0.7257], ["N", "2i", 0.1232, 0.919, 0.8186], ["N", "2i", 0.2171, 0.3967, 0.2922], ["N", "2i", 0.2434, 0.7154, 0.7064], ["N", "2i", 0.3389, 0.2825, 0.8425], ["H", "2i", 0.1069, 0.2854, 0.6074], ["H", "2i", 0.1456, 0.6457, 0.9576], ["H", "2i", 0.1562, 0.7263, 0.2001], ["H", "2i", 0.298, 0.593, 0.7009], ["H", "2i", 0.3243, 0.8611, 0.1022], ["H", "2i", 0.3593, 0.1268, 0.1987], ["H", "2i", 0.383, 0.8094, 0.3719]], "relaxed_in": "r²SCAN+rVV10", "before_relaxation": {"source": "a measured one from the Crystallography Open Database", "space_group": "P-1", "cell": {"a": 7.237, "b": 8.128, "c": 9.178, "alpha": 69.49, "beta": 78.01, "gamma": 85}, "sites": [["Cu", "1a", 0, 0, 0], ["C", "2i", 0.1621, 0.7497, 0.8451], ["C", "2i", 0.1626, 0.1763, 0.5631], ["C", "2i", 0.1731, 0.0012, 0.6576], ["C", "2i", 0.2314, 0.2118, 0.4027], ["C", "2i", 0.2505, 0.8739, 0.5896], ["C", "2i", 0.3094, 0.0864, 0.3343], ["C", "2i", 0.3203, 0.9142, 0.4279], ["O", "2i", 0.1501, 0.5052, 0.3546], ["O", "2i", 0.1614, 0.2872, 0.8736], ["O", "2i", 0.1851, 0.8537, 0.1295], ["O", "2i", 0.27, 0.4267, 0.1542], ["O", "2i", 0.4189, 0.1407, 0.9122], ["O", "2i", 0.4286, 0.3969, 0.7336], ["N", "2i", 0.1187, 0.9171, 0.8212], ["N", "2i", 0.2164, 0.3933, 0.2968], ["N", "2i", 0.239, 0.7173, 0.7121], ["N", "2i", 0.3365, 0.276, 0.8404], ["H", "2i", 0.1128, 0.2636, 0.6045], ["H", "2i", 0.1412, 0.6629, 0.9446], ["H", "2i", 0.167, 0.76, 0.179], ["H", "2i", 0.2747, 0.6163, 0.7049], ["H", "2i", 0.285, 0.873, 0.101], ["H", "2i", 0.3538, 0.12, 0.2255], ["H", "2i", 0.3719, 0.828, 0.3856]]}}, "values": {"formation_energy_eV_per_atom": -0.278, "energy_above_hull_meV_per_atom": 437, "cohesive_energy_eV_per_atom": 4.71, "band_gap_eV": 1.88, "gap_is_direct": false, "least_direct_gap_eV": 1.89, "density_g_per_cm3": 1.98, "volume_Å3_per_atom": 9.42, "magnetic_order": "ferromagnetic", "kind_of_order_is_decided_in_this_method": false, "net_moment_μB_per_formula_unit": 1.0, "covalent_groups_of_non_metals_per_formula_unit": {"C7H5N3O2": 2, "NO3": 2, "H2O": 2}, "dimensions_of_bonding": 0, "is_polar": false, "nearest_neighbours_Å": {"O–H": 0.98, "N–H": 1.04, "C–H": 1.08, "O–N": 1.23, "C–N": 1.32, "Cu–N": 1.98}, "neighbours": {"Cu": "2 N at 1.98 Å and 4 O (2 at 1.99 and 2 at 2.51 Å) [CuN₂O₄ octahedron, uneven bonds, angles 75 to 105°]", "C1": "1 H at 1.08 Å and 2 N at 1.32 and 1.35 Å (N–C–N 113°)", "C2, C6 and C7": "1 H at 1.08 Å and 2 C at 1.38 to 1.40 Å (C–C–C 116 to 120°)", "C3, C4 and C5": "2 C at 1.39 to 1.42 Å and 1 N at 1.37 to 1.45 Å", "O1, O4, O5 and O6": "1 N at 1.23 to 1.26 Å", "O2": "1 N at 1.25 Å and 1 Cu at 2.51 Å (N–O–Cu 110°)", "O3": "2 H at 0.98 Å (107° apart) and 1 Cu at 1.99 Å", "N1": "2 C at 1.32 and 1.39 Å (106° apart) and 1 Cu at 1.98 Å", "N2": "2 O at 1.23 and 1.24 Å (123° apart) and 1 C at 1.45 Å", "N3": "1 H at 1.04 Å and 2 C at 1.35 and 1.37 Å (C–N–C 108°)", "N4": "3 O (2 at 1.25 and 1 at 1.26 Å)", "H1, H2, H6 and H7": "1 C at 1.08 Å", "H3": "1 O at 0.98 Å, facing 1 O at 1.81 Å (O–H···O 165°)", "H4": "1 N at 1.04 Å, facing 1 O at 1.74 Å (N–H···O 164°)", "H5": "1 O at 0.98 Å, facing 1 O at 1.75 Å (O–H···O 169°)"}, "lowest_mixture_of_other_formulas": [{"formula": "C3H3O3N3", "space_group": "C2/c", "share_of_atoms": 0.531, "formation_energy_eV_per_atom": -0.711, "structure_is_from": "the Materials Project"}, {"formula": "NH4HCO3", "space_group": "Pccn", "share_of_atoms": 0.306, "formation_energy_eV_per_atom": -0.965, "structure_is_from": "the Materials Project"}, {"formula": "C", "share_of_atoms": 0.112}, {"formula": "CO2", "space_group": "Pa-3", "share_of_atoms": 0.031, "formation_energy_eV_per_atom": -1.384, "structure_is_from": "the Materials Project"}, {"formula": "Cu", "share_of_atoms": 0.02}], "energy_above_that_mixture_meV_per_atom": 437}, "measured": ["Measured at an unlisted temperature: a = 7.237 Å, b = 8.128 Å, c = 9.178 Å, α = 69.49°, β = 78.01° and γ = 85.00° (Acta Crystallographica E, 2005; COD 2205035). The relaxed volume is 6.7% smaller. In the measured cell, the relaxed fractional coordinates put every atom but H within 0.14 Å of its measured place, and every H within 0.30 Å. A measured place of H is often rough, above all where it was found with X-rays, which hardly see H and put it too near the atom that it is bonded to."], "notes_on_the_results": {"notes": ["DFT reaches this structure both by itself and after a learned potential has taken the relaxation's first steps. No distortion of lower symmetry was looked for, except any that an order of spins or orbitals brings, so the crystal may be unstable against one.", "The lowest orders that were compared lie within 1 meV per magnetic atom of each other, so in this method the crystal would order only below about 10 K, if at all, unless other pairs of spins couple more strongly.", "Its volume ends 7% smaller than in the measured structure from which it began. The calculation leaves out thermal and zero-point expansion.", "Through its 4 O, Cu shares corners with 2 N. Through its 2 O, N2 shares no corner. Through its 3 O, N4 shares a corner with 1 Cu. That count leaves out C.", "The strongest bonds, judged by their lengths, form separate CuC₁₄O₁₂N₈H₁₄ groups, and the shortest contact between those is O–H at 1.74 Å. Between atoms other than H it is O–O at 2.59 Å.", "The magnetic order is undecided, since the lowest states are too close to rank with confidence.", "The band gap is indirect, from a point near k = (−0.45, 0.39, 0.18) to the zone-boundary point k = (0, 0.5, 0). Both edges of the gap belong to the minority spin. The least direct gap within one spin lies at a point near k = (−0.4, 0.33, 0.06). Here k is in the reciprocal axes of the conventional cell."]}, "run_times": {"relaxation_and_ground_state": ["The learned potential PET-MAD, first guess at the structure, which DFT may not use (49 atoms): 41 s on 4 vCPUs (AMD EPYC).", "r²SCAN+rVV10 single point, 15 runs: from 7 s (49 atoms, 24 k-points, light settings) to 20 s (98 atoms, 15 k-points, spin-polarised, light settings) on 16 vCPUs, summing to 3.3 min.", "r²SCAN+rVV10 relaxation, 4 runs (spin-polarised): from 29 s (49 atoms, 18 k-points, 10 steps) to 75 s (98 atoms, 48 k-points, 2 steps) on 16 vCPUs, summing to 3.1 min.", "r²SCAN+rVV10 single point with band energies, 2 runs (49 atoms, 96 k-points, spin-polarised): 1.8 min (bands at 107 k-points) and 2.0 min (bands at 60 k-points) on 16 vCPUs (Intel Xeon).", "Together these used 2.8 vCPU-hours."]}}